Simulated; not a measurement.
{"formula": "MgNi2Cu3", "space_group": "P6/mmm", "property": "orbital make-up of the electronic states", "method": {"name": "r²SCAN, with Löwdin's projections of the states", "program": "our DFT code", "known_error": "In our tests on 61 crystals, our DFT code and VASP agreed within 0.05 eV on a centre and 1 point on a share nine times in ten, but another choice of orbitals often changes a share by 10 to 60% of itself, and typically moves a centre by 0.1 eV, or by 0.3 for an early metal's d and 0.7 for a metal's p."}, "notes": ["Our DFT code projects the states on free atoms' orbitals, made orthogonal by Löwdin's method, and our own script averages over energy, so counts and shares are approximate.", "A shell's centre is the mean energy of the middle 80% of its filled states, over all its element's atoms, and its marks are the means around their 10% and 90% points. Its count includes its share of the bonds, so a formally empty shell has one too.", "Energies are from the Fermi level, and states are counted down to −12 eV. A shell may have gaps between its marks, so its centre is a mean and needn't be a level. Weight in a distant band can pull a mark far out, and the centre too.", "Densities of states are of both spins, and are converged to about 5%, except beside narrow peaks and in dips. Those at the Fermi level are averaged over about 0.1 eV, so beside a steep edge they take in its tail.", "The rest of the states lies in shells that aren't named, such as most elements' outer s, or in no orbital, as between the atoms. Most metals' empty p shells aren't projected on, so their neighbours' counts and shares take in part of that weight."], "structure": {"cell": {"a": 4.734, "c": 4.016}, "sites": [["Mg", "1a", 0, 0, 0], ["Ni", "2c", "1/3", "2/3", 0], ["Cu", "3g", 0.5, 0, 0.5]], "relaxed_in": "r²SCAN", "starting_structure": "a calculated one from the Alexandria database"}, "values": {"filled_shells": {"Ni 3d": {"electrons_per_atom": 9.0, "centre_eV": -1.4, "lower_mark_eV": -3.4, "upper_mark_eV": -0.4}, "Cu 3d": {"electrons_per_atom": 9.8, "centre_eV": -3.02, "lower_mark_eV": -4.3, "upper_mark_eV": -1.4}}, "states_at_the_fermi_level_per_eV_per_atom": 0.44, "mean_states_per_eV_per_atom_in_ranges_from_the_fermi_level": {"−1.5 to 0 eV": 1.67, "−0.3 to 0 eV": 0.65, "0 to 0.3 eV": 0.41, "0 to 1.5 eV": 0.34}, "shares_at_the_fermi_level_percent": {"Ni 3d": 52, "Cu 3d": 13, "the rest": 35}, "states_at_the_fermi_level_per_eV_per_atom_of_its_element": {"Ni 3d": 0.68, "Cu 3d": 0.11}}, "ground_state": {"method": "r²SCAN", "program": "our DFT code", "energy_above_hull_meV_per_atom": 96, "magnetic_order": "none"}, "notes_on_the_results": {"notes": ["Within 1.5 eV of the Fermi level the density of states, per eV and atom and averaged over about 0.1 eV, is highest (2.72) at −0.85 eV. It stays above half of that from −1.78 to −0.58 eV, which reaches beyond those 1.5 eV. Within 1.5 eV of the Fermi level it is lowest (0.29) at +1.25 eV."]}, "run_times": {"this_property": ["Our DFT code, r²SCAN single point with density of states (6 atoms, 9×9×9 k-mesh, 16×16×16 k-mesh for the density of states): 21 s on 4 vCPUs (AMD EPYC)."]}}